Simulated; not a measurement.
{"formula": "Rb3HCl2", "space_group": "P-3m1", "property": "electric field gradients and quadrupole couplings", "method": {"name": "r²SCAN+rVV10", "program": "dft", "known_error": "In our tests on 74 crystals, 83 quadrupole couplings of various elements lay typically 10% from the measured ones, and within 25% four times in five, though small ones can be far off."}, "notes": ["The gradients are for atoms at rest. Vzz is the tensor's principal value of largest size. A coupling is the size of eQVzz/h, for the isotope's tabulated quadrupole moment Q (Stone, IAEA, INDC(NDS)-0833, 2021). A site's number counts its element's sites in the structure's order.", "Our tests had no ²H.", "The remaining notes are on the crystal's structure and ground state.", "The gap in r²SCAN+rVV10 is typically 20 to 30% too narrow, by our tests."], "structure": {"cell": {"a": 4.497, "c": 11.082}, "sites": [["Rb", "1a", 0, 0, 0], ["Rb", "2d", "1/3", "2/3", 0.3531], ["H", "1b", 0, 0, 0.5], ["Cl", "2d", "1/3", "2/3", 0.8235]], "relaxed_in": "r²SCAN+rVV10", "starting_structure": "a calculated one from the Open Quantum Materials Database"}, "values": {"sites": {"Rb1": {"Vzz_1e21_V_per_m2": -1.4, "asymmetry": 0.0, "isotope": "87Rb", "quadrupole_coupling_size_MHz": 4.52, "highest_NQR_line_MHz": 2.26}, "Rb2": {"Vzz_1e21_V_per_m2": 0.76, "asymmetry": 0.0, "isotope": "87Rb", "quadrupole_coupling_size_MHz": 2.45, "highest_NQR_line_MHz": 1.22}, "H": {"Vzz_1e21_V_per_m2": -0.019, "asymmetry": 0.0, "isotope": "2H", "quadrupole_coupling_size_MHz": 0.0013, "highest_NQR_line_MHz": 0.001}, "Cl": {"Vzz_1e21_V_per_m2": 0.46, "asymmetry": 0.0, "Vzz_axis": "along c", "isotope": "35Cl", "quadrupole_coupling_size_MHz": 0.904, "highest_NQR_line_MHz": 0.452}}}, "ground_state": {"method": "r²SCAN+rVV10", "program": "dft", "energy_above_hull_meV_per_atom": 12, "magnetic_order": "none"}, "notes_on_the_results": {"notes": ["By Löwdin's projections, Cl's p orbital along the axis of Vzz holds 1.94 electrons, and the two across it 1.94 each on average. These counts move charge from anions to cations, so they compare only between sites with like neighbours, and to about 0.03 electron. In our tests an imbalance of under 0.2 electron followed the gradient poorly."]}, "run_times": {"this_property": ["r²SCAN+rVV10 single point with electric field gradients (6 atoms, 243 k-points): 10 s on 4 vCPUs (Intel Xeon).", "r²SCAN+rVV10 single point (6 atoms, 243 k-points): 12 s on 4 vCPUs (Intel Xeon).", "Together these used 88 vCPU-seconds."]}}